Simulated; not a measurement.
{"formula": "LaY2Al", "space_group": "Amm2", "property": "plasma frequency and Fermi velocity", "method": {"name": "r²SCAN", "program": "The DFT code and BoltzTraP2 26.3.1", "known_error": "In our tests on 28 metals, its plasma frequencies missed the measured ones by 13% in the median and were mostly too high, most of all in the magnets Fe and FeSn, at 1.7 and 2.6 times the measured."}, "notes": ["BoltzTraP2 interpolated the bands from 406 irreducible k-points. The sums over the Fermi surface are at 300 K, without spin–orbit coupling. The plasma frequency is Drude's, unscreened. All electrons are taken to have one mean free path λ, which isn't calculated. Correlations that make electrons heavier are left out.", "These are the figures of the magnetic order that is given, and can change much with that order."], "caution": "The crystal's structure or ground state is in some doubt; see the notes after the results.", "structure": {"cell": {"a": 5.372, "b": 6.942, "c": 12.246}, "sites": [["La", "4d", 0, 0.2198, 0], ["Y", "2a", 0, 0, 0.2405], ["Y", "2b", 0.5, 0, 0.5934], ["Y", "4e", 0.5, 0.2352, 0.8316], ["Al", "2a", 0, 0, 0.7471], ["Al", "2b", 0.5, 0, 0.0948]], "relaxed_in": "r²SCAN", "starting_structure": "a calculated one from the Alexandria database"}, "values": {"plasma_frequency_eV": 2.71, "rms_fermi_velocity_1e5_m_per_s": 2.76, "resistivity_times_mean_free_path_1e-16_ohm_m2": 19.9, "lowest_plasma_frequency_eV": 2.38, "highest_plasma_frequency_eV": 2.98, "resistivity_times_mean_free_path_along_best_axis_1e-16_ohm_m2": 18.0, "resistivity_times_mean_free_path_along_worst_axis_1e-16_ohm_m2": 24.3, "spin_polarisation_of_current_percent": -2}, "ground_state": {"method": "r²SCAN", "program": "dft", "energy_above_hull_meV_per_atom": 53, "magnetic_order": "ferromagnetic", "kind_of_order_is_decided_in_this_method": false}, "notes_on_the_results": {"notes": ["The plasma frequency is 2.98 eV along c, 2.74 along b and 2.38 along a, with a root mean square of 2.71.", "The resistivity times λ is 18.0 × 10⁻¹⁶ Ω m² along c, 18.5 along b and 24.3 along a, with a harmonic mean of 19.9.", "The mean plasma frequency is 1.89 eV for the majority spin and 1.94 eV for the minority spin, which add in squares. In these sums the two spins have 0.53 and 0.52 states per eV and atom, with root-mean-square velocities of 2.72 and 2.80 × 10⁵ m/s. With one relaxation time, the current's spin polarisation is 2%, in favour of the minority spin.", "The remaining notes are on the crystal's structure and ground state.", "Another structure of this formula, one from Alexandria in space group P4/mmm, lies 8 meV per atom below the crystal.", "The magnetic order is undecided, since the lowest states are too close to rank with confidence. DFT often gives a metal weak moments that the real one lacks, so this one's may not be real."]}, "run_times": {"this_property": ["r²SCAN single point with band energies, 5 runs (8 atoms, 441 k-points, spin-polarised): from 35 s (bands at 406 k-points) to 65 s (bands at 161 k-points) on 16 vCPUs, summing to 4.3 min.", "BoltzTraP2, band interpolation and Boltzmann transport, 3 runs (8 atoms): from 3 s (14 bands, 69 irreducible k-points) to 4 s (13 bands, 406 irreducible k-points) on 4 vCPUs (AMD EPYC), summing to 10 s.", "Together these used 70 vCPU-minutes."]}}